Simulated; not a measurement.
{"formula": "RaAl2As2O7", "space_group": "R32", "property": "spin–orbit splittings at the band edges", "method": {"name": "r²SCAN with spin–orbit coupling", "program": "dft", "known_error": "In our tests on 11 semiconductors with no atom heavier than tellurium, r²SCAN's split-off energies were typically 5% under the measured ones (in Carrier and Wei, arXiv:cond-mat/0403409), while its gaps are usually too narrow, and its spin splittings have had only one test against measurement (Sakano et al., arXiv:1205.3005)."}, "notes": ["The bands, and so the gap, were made self-consistent with spin–orbit coupling, with no atom moved.", "Coordinates of k are in the reciprocal axes of the conventional cell.", "The remaining notes are on the crystal's structure and ground state.", "Nearly all the compounds of Ra from which the hull is built are copies of like elements' compounds, so a missing competing phase is likelier than usual.", "The gap in r²SCAN is typically 20 to 30% too narrow, by our tests."], "structure": {"cell": {"a": 5.357, "c": 24.45}, "sites": [["Ra", "3a", 0, 0, 0], ["Al", "6c", 0, 0, 0.4308], ["As", "6c", 0, 0, 0.2274], ["O", "3b", 0, 0, 0.5], ["O", "18f", 0.0108, 0.4504, 0.9314]], "relaxed_in": "r²SCAN", "starting_structure": "a guess, made by putting other elements into another crystal's structure, with its cell estimated from like compounds, by learned potentials and a fit to DFT's volumes"}, "values": {"r²SCAN_gap_without_the_coupling_eV": 4.9, "r²SCAN_gap_with_the_coupling_eV": 4.89, "valence_top_at": "near k = (0.21, 0.21, 0)", "conduction_bottom_at": "near k = (0.26, 0.37, 1)", "valence_spin_splitting_meV": 6, "conduction_spin_splitting_meV": 9}, "ground_state": {"method": "r²SCAN", "program": "dft", "energy_above_hull_meV_per_atom": 0, "magnetic_order": "none"}, "notes_on_the_results": {"notes": ["Without the coupling, neither edge is a threefold level that lies clear of the other bands, so no split-off energy is given.", "Spins at the valence edge: the band's two branches lie 6.0 meV apart. The edge is a valley away from the k-points at which time reversal makes them meet, so it has no linear coefficient.", "Spins at the conduction edge: the band's two branches lie 9.1 meV apart. The edge is a valley away from the k-points at which time reversal makes them meet, so it has no linear coefficient."]}, "run_times": {"this_property": ["r²SCAN+SOC single point with band energies (12 atoms, 49 k-points, with a search for the band edges over many further k-points): 2.1 min on 16 vCPUs (AMD EPYC)."]}}